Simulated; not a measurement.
{"reaction": "BF3 + H2S → BF2(SH) + HF", "what": "Exchange of F in boron trifluoride with H2S, in the gas", "ligands": {"SH": "sulfanyl"}, "about": "Each species is calculated as one uncharged molecule in vacuum, in its lowest form found, whatever its form in a real solid, liquid or vapour. Molecules are chosen to fill series, and some have never been made.", "series": ["Exchange of F in MF3 with H2S, in the gas", "Exchange of X in BX3 with H2S, in the gas", "Exchange of F in BF3 with a co-reactant, in the gas"], "method": {"program": "The DFT code, in Gaussian basis sets, with all electrons and scalar relativity (X2C).", "structures": "Shapes, conformers and spins were searched with the learned potential OrbMol-v2. The lowest few of each spin were then relaxed in PBE0-D3(BJ), which also gave the harmonic vibrations. That used x2c-TZVPPall on C and H, and the energies' basis on other atoms.", "energies": "Single points on those structures, each with a search for lower electronic states, in x2c-TZVPPall (quadruple zeta from K on) with added diffuse functions, and with no counterpoise correction. Open shells are unrestricted, and so is a singlet where that lowers it. Each species has the spin that is lowest in ωB97M-V, which is the main method. ωB97M(2) is a double hybrid.", "CCSD(T)": "On restricted Hartree–Fock orbitals, in x2c-TZVPPall, plus MP2's change on going to x2c-QZVPPall with added diffuse functions. Hf to Hg instead have cc-pwCVTZ-PP and cc-pwCVQZ-PP, with core potentials. The valence is correlated, with any shells just under it, and the rest is frozen. It isn't extrapolated to a complete basis.", "thermal_terms": "An ideal gas at 1 bar, of rigid rotors with PBE0-D3(BJ)'s unscaled harmonic vibrations. The entropy of modes under about 100 cm⁻¹ is damped by Grimme's formula. Only one conformer counts, so entropies and free energies of floppy molecules are rough. All the methods share these terms, and the spin–orbit shift.", "charges_and_bond_orders": "Intrinsic charges and spin populations come from the DFT code's own form of intrinsic atomic orbitals, and bond orders are Wiberg–Mayer indices in similar orbitals.", "spin_orbit_coupling": "Only degenerate radicals' first-order lowering is counted, from their PBE0 orbitals, or for a free atom from the DFT code's built-in PBE atom."}, "check_against_measurements": "This reaction counts as unchecked, as the check had too few cases like it. On 30 measured exchange enthalpies (nearly all the mean, per ligand, of replacing all of a centre's halides, methyls or hydrides with HF or water), ωB97M-V is off by a mean of 5 kJ/mol (11%), and passes the marks that were set beforehand.", "check_of_the_search": "Of 139 random reactions that were searched again, with 2.5 times the effort and other random starts, 0 of 263 species and 2 of 32 saddles came out over 4 kJ/mol lower. The largest fall in a barrier was 41 kJ/mol (13%). The reaction enthalpies moved by a mean of 0.1 kJ/mol (0.04%). That leaves out 1 whose repeat hadn't ended.", "products_less_reactants": {"enthalpy_at_298_K_kJ_per_mol": {"ωB97M-V": 80.4, "PBE0-D3(BJ)": 73.3, "r²SCAN-D4": 79.2, "ωB97M(2)": 78.9, "CCSD(T)": 81.8}, "agreement": "The 5 values agree on its sign. They span 9 kJ/mol, or 11% of ωB97M-V's.", "its_parts_kJ_per_mol": {"ωB97M-V electronic energy": 76.3, "spin–orbit shift": 0.0, "PBE0-D3(BJ) zero-point energy": 3.3, "heating to 298 K": 0.8}, "PBE0-D3(BJ)_entropy_at_298_K_J_per_mol_K": 2, "ωB97M-V_Gibbs_energy_at_1_bar_kJ_per_mol": {"298 K": 80, "500 K": 79, "700 K": 78}, "D3(BJ)_dispersion's_part_of_PBE0's_value_kJ_per_mol": -2.1}, "barrier": {"path": "One step, in the reactant's spin, in which one molecule of the co-reactant binds to the centre, and passes a hydrogen to the leaving ligand's donor atom. No other mechanism was searched, and one may be faster. Any complex of the two reactants isn't calculated here. Where a Lewis acid meets a base such as NH3 or H2O, the barrier from their complex can be higher by 100 kJ/mol or more.", "search": "It's the lowest found in 16 tries with the learned potential OrbMol-v2, refined in PBE0-D3(BJ). It was followed downhill to both sides in PBE0-D3(BJ) too.", "check_against_measurements": "This kind of step is unchecked, as the check had no such case. A check on 9 measured activation energies (of β-hydride elimination from alkyls of B, Al and Ga, and of the decay of SiH4, Si2H6 and GeH4) missed its marks, as only 5 gave a saddle in PBE0. With ωB97M-V added for such saddles, 9 of the same cases give one, and ωB97M-V is off by a mean of 10 kJ/mol (6.3%), and most on Si2H6, whose saddle lies under its products. Its changes between like molecules are 83% off, and too few are clear for a verdict.", "from_the_separate_reactants_to_the_saddle_without_tunnelling": {"enthalpy_at_298_K_kJ_per_mol": {"ωB97M-V": 119.6, "PBE0-D3(BJ)": 106.0, "r²SCAN-D4": 102.1, "ωB97M(2)": 126.2, "CCSD(T)": 132.1}, "agreement": "The 5 values agree on its sign. They span 30 kJ/mol, or 25% of ωB97M-V's.", "its_parts_kJ_per_mol": {"ωB97M-V electronic energy": 123.7, "spin–orbit shift": 0.0, "PBE0-D3(BJ) zero-point energy": 0.9, "heating to 298 K": -5.0}, "PBE0-D3(BJ)_entropy_at_298_K_J_per_mol_K": -143, "ωB97M-V_Gibbs_energy_at_1_bar_kJ_per_mol": {"298 K": 162, "500 K": 191, "700 K": 219}, "D3(BJ)_dispersion's_part_of_PBE0's_value_kJ_per_mol": -5.7}, "saddle_in_PBE0-D3(BJ)": {"imaginary_wavenumber_cm⁻¹": 899, "breaking": [{"bond": "S–H", "length_Å": 1.672, "order": 0.45}, {"bond": "B–F", "length_Å": 1.607, "order": 0.49}], "forming": [{"bond": "F–H", "length_Å": 1.134, "order": 0.37}, {"bond": "B–S", "length_Å": 1.994, "order": 0.8}], "moving_hydrogen's_intrinsic_charge_e": 0.37, "centre's_intrinsic_charge_e": 0.77, "atoms_Å": "B 0.000 0.000 0.000; F -0.078 -1.225 -0.513; F -0.061 1.052 -0.810; F 1.381 0.103 0.815; S -1.022 0.275 1.690; H 0.650 0.253 1.669; H -1.098 -1.034 1.979"}}, "rates": {"method": "Transition-state theory for this one path, with no tunnelling or recrossing, for a free precursor molecule in 100 Pa of the co-reactant. It's capped where the step or its reverse would outrun the collisions of hard spheres 5 Å across. Where the two bind by over about 90 kJ/mol, most of the precursor can be held as their complex, and reacts more slowly than this. It's the forward rate alone, in the high-pressure limit, so a small molecule at a reactor's pressure can be far slower, and a surface far faster. The rates aren't checked against measurements, and an error of 10 kJ/mol changes one 8-fold at 300 °C. The methods share their entropies, whose error can be tenfold too, and isn't in the spread.", "200 °C": {"log10_of_the_rate_per_s": {"ωB97M-V": -10.6, "PBE0-D3(BJ)": -9.1, "r²SCAN-D4": -8.7, "ωB97M(2)": -11.4, "CCSD(T)": -12.0}, "spread_across_methods_in_powers_of_ten": 3.3, "in_ωB97M-V": {"set_by": "the saddle", "ΔH_kJ_per_mol": 120, "log10_of_the_prefactor_of_exp(−ΔH/RT)_per_s": 2.6}}, "300 °C": {"log10_of_the_rate_per_s": {"ωB97M-V": -8.2, "PBE0-D3(BJ)": -7.0, "r²SCAN-D4": -6.6, "ωB97M(2)": -8.8, "CCSD(T)": -9.4}, "spread_across_methods_in_powers_of_ten": 2.7, "in_ωB97M-V": {"set_by": "the saddle", "ΔH_kJ_per_mol": 121, "log10_of_the_prefactor_of_exp(−ΔH/RT)_per_s": 2.8}}, "400 °C": {"log10_of_the_rate_per_s": {"ωB97M-V": -6.5, "PBE0-D3(BJ)": -5.5, "r²SCAN-D4": -5.2, "ωB97M(2)": -7.0, "CCSD(T)": -7.5}, "spread_across_methods_in_powers_of_ten": 2.3, "in_ωB97M-V": {"set_by": "the saddle", "ΔH_kJ_per_mol": 122, "log10_of_the_prefactor_of_exp(−ΔH/RT)_per_s": 3.0}}}, "species": [{"species": "BF3", "name": "boron trifluoride", "formula": "BF3", "spin": "singlet", "starts_relaxed": {"by the learned potential": 16, "by DFT, until clearly higher": 3}, "in_PBE0-D3(BJ)": {"bonds_to_the_centre": [{"ligand": "F", "count": 3, "distances_Å": {"B–F": 1.311}, "bond_order": 0.97, "relaxed_force_constant_N_per_m": 722, "ligand's_intrinsic_charge_e": -0.36}], "angles_degrees": {"F–B–F": [120]}, "centre's_charge_e": {"intrinsic": 1.07, "Bader": 2.48}, "dipole_moment_D": 0.0, "highest_filled_level_eV": -12.24, "orbital_gap_eV": 11.96, "zero_point_energy_kJ_per_mol": 32.9, "entropy_at_298_K_J_per_mol_K": 255, "strongest_harmonic_infrared_bands_[cm⁻¹,km/mol]": [[474, 25], [690, 97], [1481, 890]], "atoms_Å": "B 0.000 0.000 0.000; F -0.401 -1.175 -0.421; F -0.479 1.091 -0.547; F 0.880 0.084 0.968"}}, {"species": "H2S", "name": "hydrogen sulfide", "formula": "H2S", "smiles": "S", "spin": "singlet"}, {"species": "BF2(SH)", "name": "difluoro(sulfanyl)borane", "formula": "HBF2S", "spin": "singlet", "starts_relaxed": {"by the learned potential": 24, "by DFT, until clearly higher": 3}, "in_PBE0-D3(BJ)": {"bonds_to_the_centre": [{"ligand": "F", "count": 2, "distances_Å": {"B–F": 1.318}, "bond_order": 0.97, "relaxed_force_constant_N_per_m": 681, "ligand's_intrinsic_charge_e": -0.35}, {"ligand": "SH", "count": 1, "distances_Å": {"B–S": 1.8}, "bond_order": 1.26, "relaxed_force_constant_N_per_m": 344, "ligand's_intrinsic_charge_e": 0.02}], "angles_degrees": {"F–B–F": [118], "F–B–S": [119, 123]}, "centre's_charge_e": {"intrinsic": 0.68, "Bader": 2.25}, "dipole_moment_D": 1.27, "highest_filled_level_eV": -8.46, "orbital_gap_eV": 8.03, "zero_point_energy_kJ_per_mol": 51.2, "entropy_at_298_K_J_per_mol_K": 288, "strongest_harmonic_infrared_bands_[cm⁻¹,km/mol]": [[582, 27], [681, 18], [836, 15], [1253, 487], [1423, 274]], "atoms_Å": "B 0.000 0.000 0.000; F 0.362 -1.045 -0.717; F 0.864 0.986 0.146; S -1.642 0.029 0.738; H -1.480 1.232 1.308"}}, {"species": "HF", "name": "hydrogen fluoride", "formula": "HF", "smiles": "F", "spin": "singlet"}], "run_times": ["search over shapes, conformers and spins, with the learned potential OrbMol-v2, 4 runs (2 to 5 atoms): 10 to 17 s each on 4 vCPUs (AMD EPYC).", "PBE0-D3(BJ) relaxations and vibrations, in the DFT code, 4 runs (2 to 5 atoms): 4 to 62 s each on 4 vCPUs (AMD EPYC).", "single points in four functionals, with PBE0's charges and bond orders, in the DFT code, 5 runs (2 to 7 atoms): 9 to 45 s each on 4 vCPUs (AMD EPYC).", "CCSD(T) in a triple-zeta basis, and MP2 in a quadruple-zeta one, in the DFT code, 4 runs (2 to 5 atoms): 3 to 17 s each on 4 vCPUs (AMD EPYC).", "search for the saddle point, with the learned potential OrbMol-v2 (7 atoms): 44 s on 4 vCPUs (AMD EPYC).", "PBE0-D3(BJ) saddle search and vibrations, in the DFT code (7 atoms): 121 s on 4 vCPUs (AMD EPYC).", "CCSD(T) in a triple-zeta basis, and MP2 in a quadruple-zeta one, in the DFT code (7 atoms): 25 s on 8 vCPUs (AMD EPYC)."]}